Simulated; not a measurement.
{"material": "amorphous SiO₂/largely crystalline HfO₂ with an oxide layer of 75% Ac and 25% Lu", "family": "dipole layers between amorphous silica and largely crystalline hafnia", "design": {"dopant": "Ac", "codopant": "Lu", "share": 25}, "added_cations_1e14_per_cm2": {"Ac": 5.44, "Lu": 1.81}, "method": "Learned potentials made this structure. NEP89 quenched the two films, and PET-MAD relaxed them, and then, with every mass set to 25 u, melted the middle of the stack at 5000 K, held it at 3200 K for 4.5 ps, cooled it to 1400 K in 9 ps and then to 100 K, and relaxed it. r²SCAN at 500 eV (PAW, Γ point, dipole correction) then relaxed it for up to 12 steps, towards 0.12 eV/Å. Atoms tagged 0 stayed where the potentials put them, and those tagged 2 moved as one body. The undoped stacks' and crystalline oxides' values were calculated beforehand in the DFT code, with the same PAW files. A threshold shift is the vacuum step of a blank, which is the same stack with a layer of HfO₂, less this stack's.", "check_against_measurements": "This method missed its check: for six elements, differences between mean shifts were 0.32 V off, where 0.25 was allowed and predicting no change gives 0.44. That supports a large change's direction, and not its size. The other quantities are unchecked. No measured shift was compared for Ac. No measured shift was compared for Lu.", "limits": "There is no silicon channel, gate metal or fixed charge, and the layer was put at the interface by hand. The potentials have no explicit long-range electrostatics. PET-MAD's energies favour large dipoles more than r²SCAN's do, so it probably exaggerates differences between layers. The slab's free faces can set its gap. The melt's height is fixed by an assumed volume for each oxide, which the added thickness mostly repeats.", "note": "This is one small glass. Its step scatters from glass to glass by 0.6 to 1.2 V, depending on the layer, so only the mean of many is a prediction. A state's shares are as the DFT code divides it among the atoms, and another division would give other shares.", "zero_of_the_shifts": "The blank only adds HfO₂ to HfO₂, which should shift nothing, yet its vacuum step lies 0.26 ± 0.05 V from that of the stack with no layer, for an unknown cause. So the zero of these shifts is unsure by about that much, and those from the blank were mostly more negative than the measured ones.", "threshold_shift_of_all_cells_V": {"mean": -0.499, "standard_error": 0.071, "cells": 128, "mean_from_the_stack_with_no_layer": -0.234}, "r2SCAN": {"vacuum_step_hafnia_less_silica_eV": -0.823, "slab_gap_eV": 4.279, "highest_filled_state_shares": {"Si": 0.01, "O": 0.93, "Hf": 0.01, "Ac": 0.04, "Lu": 0.0}, "lowest_empty_state_shares": {"Si": 0.03, "O": 0.55, "Hf": 0.3, "Ac": 0.09, "Lu": 0.03}, "threshold_shift_V": -0.55, "largest_force_left_eV_per_angstrom": 0.069, "dopants": {"Ac": {"effective_coordination_number": 5.5, "oxygen_bond_angstrom": 2.514, "share_of_its_oxygens_on_Si": 0.53, "share_of_its_oxygens_on_Hf": 0.53}, "Lu": {"effective_coordination_number": 4.94, "oxygen_bond_angstrom": 2.201, "share_of_its_oxygens_on_Si": 0.8, "share_of_its_oxygens_on_Hf": 0.3}}, "Si_O_Si_bridges": 40, "oxygens_on_one_Si": 17, "O_O_bonds": 0}, "structure_from_the_learned_potentials": {"cell_angstrom": [10.5, 10.5, 30.0], "elements": "Si Si Si O Si O Si O O O O Si Si Si Si O O Si O Si Si O O Si O Si O O Si O O Si O Si O Si Si O Si Si Si O O O O O O O O Si O O O O Si O O O O O O O O O O O O O O O O O O Hf Hf O O O O O O O O O Hf O O O O O O O O Hf O O O Hf O Hf O O Hf O Hf Hf Hf O O O Hf O O Hf Hf O O Hf O O Hf Hf O O O Hf Hf O O Hf Hf O Hf O O O O Hf Hf O O Hf O O O Ac O O O Ac O O O Ac Ac Ac O Ac O O O O Lu Lu", "tags": "10111100011101110101110110100110100001000111000001010100100100000101011121111211211122212221211122121122112222222211222211212111121121211212122111111111111111111111", "positions_angstrom": [[1.677, 9.935, 13.792], [4.583, 10.281, 6.384], [4.477, 6.031, 10.744], [10.198, 5.451, 16.597], [0.62, 4.183, 16.11], [6.575, 2.728, 11.246], [7.96, 3.932, 8.77], [3.571, 0.845, 5.626], [2.392, 4.998, 7.888], [4.402, 4.737, 14.787], [5.732, 6.743, 9.958], [7.783, 3.664, 11.796], [2.43, 1.911, 6.143], [2.727, 1.38, 11.565], [5.05, 2.915, 10.734], [2.935, 0.715, 10.087], [4.439, 0.126, 7.987], [9.164, 9.871, 10.842], [9.932, 1.533, 7.642], [4.438, 9.316, 15.067], [0.267, 7.276, 12.848], [4.733, 8.104, 14.087], [4.771, 2.489, 9.165], [6.667, 0.79, 15.543], [4.614, 4.446, 10.719], [3.667, 1.329, 8.788], [3.07, 6.377, 10.035], [2.744, 3.464, 5.715], [8.448, 7.494, 6.941], [4.606, 6.525, 12.232], [4.171, 2.106, 11.813], [3.612, 7.319, 6.671], [8.9, 10.202, 12.387], [7.721, 10.218, 6.202], [0.664, 5.128, 6.022], [2.115, 6.365, 8.72], [6.062, 6.389, 8.409], [0.096, 9.206, 10.271], [2.249, 4.91, 6.263], [8.604, 1.15, 8.496], [9.87, 1.815, 6.038], [2.544, 0.249, 12.696], [1.279, 5.978, 12.915], [0.464, 0.216, 14.431], [9.361, 3.34, 5.701], [0.924, 1.578, 5.574], [7.606, 2.42, 8.311], [9.434, 7.773, 8.219], [8.337, 8.736, 5.9], [9.924, 7.743, 9.822], [4.711, 6.505, 7.549], [7.28, 4.956, 12.615], [7.852, 10.403, 7.815], [1.353, 8.485, 13.086], [9.651, 4.77, 6.445], [9.295, 4.494, 8.017], [0.643, 6.484, 9.407], [6.132, 10.405, 5.857], [3.072, 6.178, 5.615], [9.049, 2.971, 12.535], [4.128, 8.732, 6.085], [7.008, 7.414, 7.635], [8.808, 6.131, 6.11], [6.715, 4.896, 8.399], [2.352, 7.602, 7.681], [6.107, 1.453, 16.925], [8.712, 0.802, 5.459], [9.568, 7.417, 13.895], [2.51, 1.845, 7.77], [8.915, 0.78, 10.024], [8.461, 4.143, 10.326], [1.56, 2.47, 11.549], [8.584, 1.738, 24.468], [3.104, 6.976, 20.382], [8.468, 10.394, 20.458], [7.907, 10.222, 15.606], [1.596, 4.081, 17.559], [8.554, 3.489, 22.513], [4.366, 6.833, 18.839], [9.786, 3.602, 18.841], [0.899, 8.724, 24.541], [4.387, 8.749, 20.77], [6.845, 3.386, 19.184], [7.198, 5.292, 20.714], [4.708, 5.227, 22.997], [8.587, 8.731, 24.477], [8.551, 10.478, 22.521], [10.302, 2.802, 15.918], [5.828, 3.48, 22.701], [3.338, 1.731, 24.48], [8.556, 6.989, 22.512], [4.472, 1.827, 20.837], [0.584, 6.983, 22.712], [3.07, 3.409, 20.43], [1.972, 9.917, 18.482], [9.758, 5.277, 20.767], [3.339, 8.722, 24.468], [7.298, 6.98, 24.094], [1.928, 1.775, 20.031], [9.964, 5.235, 22.999], [7.104, 6.734, 18.621], [9.705, 7.052, 18.834], [7.292, 3.484, 24.094], [3.304, 6.96, 22.52], [8.293, 6.961, 20.384], [3.061, 10.462, 20.339], [9.964, 8.73, 23.01], [3.298, 10.484, 22.523], [3.299, 3.471, 22.514], [3.337, 5.218, 24.474], [9.964, 1.732, 23.006], [0.897, 1.733, 24.536], [0.894, 5.232, 24.532], [7.295, 10.482, 24.102], [2.45, 8.35, 17.044], [9.762, 8.691, 20.908], [0.576, 3.482, 22.715], [2.048, 10.478, 24.111], [6.148, 8.728, 24.525], [0.577, 10.48, 22.728], [8.477, 3.61, 20.395], [3.488, 4.79, 16.593], [6.143, 5.231, 24.523], [1.909, 5.109, 20.197], [8.584, 5.239, 24.464], [0.361, 5.32, 18.871], [5.768, 5.254, 19.165], [4.296, 0.254, 18.813], [6.919, 0.624, 19.518], [2.047, 6.974, 24.104], [0.446, 8.683, 19.238], [1.788, 7.125, 18.627], [4.707, 1.732, 23.003], [1.89, 8.707, 20.679], [6.145, 1.737, 24.527], [9.345, 1.754, 20.835], [7.297, 8.684, 20.523], [4.715, 8.726, 23.001], [5.515, 1.857, 18.822], [5.823, 10.481, 22.717], [4.095, 3.502, 18.678], [2.048, 3.478, 24.102], [5.83, 6.976, 22.703], [4.43, 5.193, 20.838], [7.194, 6.682, 14.952], [6.742, 4.408, 15.214], [9.954, 6.942, 11.419], [1.892, 4.378, 15.137], [5.459, 4.918, 17.135], [0.422, 4.4, 11.289], [7.243, 2.003, 14.611], [4.444, 8.926, 16.641], [2.942, 6.63, 16.104], [0.471, 1.569, 17.994], [8.959, 7.701, 16.221], [7.061, 7.431, 12.779], [5.372, 0.095, 14.786], [5.806, 8.87, 18.683], [0.549, 8.63, 16.799], [8.335, 8.494, 10.433], [9.631, 10.208, 18.785], [2.753, 9.568, 15.029], [3.29, 6.344, 13.9], [9.157, 1.146, 13.917]]}, "structure_after_r2SCAN": {"cell_angstrom": [10.5, 10.5, 30.0], "elements": "Si Si Si O Si O Si O O O O Si Si Si Si O O Si O Si Si O O Si O Si O O Si O O Si O Si O Si Si O Si Si Si O O O O O O O O Si O O O O Si O O O O O O O O O O O O O O O O O O Hf Hf O O O O O O O O O Hf O O O O O O O O Hf O O O Hf O Hf O O Hf O Hf Hf Hf O O O Hf O O Hf Hf O O Hf O O Hf Hf O O O Hf Hf O O Hf Hf O Hf O O O O Hf Hf O O Hf O O O Ac O O O Ac O O O Ac Ac Ac O Ac O O O O Lu Lu", "tags": "10111100011101110101110110100110100001000111000001010100100100000101011121111211211122212221211122121122112222222211222211212111121121211212122111111111111111111111", "positions_angstrom": [[1.567, 10.063, 13.74], [4.583, 10.281, 6.384], [4.482, 6.018, 10.743], [10.234, 5.674, 16.558], [0.615, 4.406, 15.994], [6.614, 2.686, 11.206], [7.96, 3.932, 8.77], [3.571, 0.845, 5.626], [2.392, 4.998, 7.888], [4.394, 4.75, 14.806], [5.724, 6.759, 9.953], [7.766, 3.683, 11.78], [2.43, 1.911, 6.143], [2.729, 1.451, 11.528], [5.085, 2.907, 10.726], [2.955, 0.709, 10.087], [4.439, 0.126, 7.987], [9.185, 9.915, 10.825], [9.932, 1.533, 7.642], [4.352, 9.416, 14.945], [0.18, 7.383, 12.801], [4.682, 8.185, 14.006], [4.771, 2.489, 9.165], [6.538, 0.94, 15.367], [4.7, 4.448, 10.682], [3.667, 1.329, 8.788], [3.072, 6.336, 10.026], [2.744, 3.464, 5.715], [8.448, 7.494, 6.941], [4.552, 6.486, 12.237], [4.19, 2.126, 11.804], [3.612, 7.319, 6.671], [8.965, 10.275, 12.367], [7.721, 10.218, 6.202], [0.664, 5.128, 6.022], [2.115, 6.365, 8.72], [6.062, 6.389, 8.409], [0.102, 9.25, 10.224], [2.249, 4.91, 6.263], [8.604, 1.15, 8.496], [9.87, 1.815, 6.038], [2.47, 0.368, 12.677], [1.259, 6.154, 12.861], [0.447, 0.416, 14.463], [9.361, 3.34, 5.701], [0.924, 1.578, 5.574], [7.606, 2.42, 8.311], [9.434, 7.773, 8.219], [8.337, 8.736, 5.9], [9.91, 7.791, 9.815], [4.711, 6.505, 7.549], [7.224, 4.944, 12.602], [7.852, 10.403, 7.815], [1.125, 8.697, 12.974], [9.651, 4.77, 6.445], [9.295, 4.494, 8.017], [0.647, 6.517, 9.392], [6.132, 10.405, 5.857], [3.072, 6.178, 5.615], [9.078, 3.037, 12.482], [4.128, 8.732, 6.085], [7.008, 7.414, 7.635], [8.808, 6.131, 6.11], [6.715, 4.896, 8.399], [2.352, 7.602, 7.681], [6.011, 1.753, 16.697], [8.712, 0.802, 5.459], [9.478, 7.445, 13.844], [2.51, 1.845, 7.77], [8.927, 0.822, 10.019], [8.434, 4.187, 10.314], [1.61, 2.577, 11.425], [8.5, 1.951, 24.338], [3.034, 7.164, 20.257], [8.409, 10.606, 20.31], [7.755, 10.368, 15.554], [1.56, 4.198, 17.438], [8.47, 3.702, 22.383], [4.308, 7.001, 18.738], [9.692, 3.816, 18.697], [0.816, 8.937, 24.411], [4.319, 8.95, 20.644], [6.774, 3.575, 19.125], [7.158, 5.502, 20.633], [4.625, 5.44, 22.868], [8.504, 8.944, 24.347], [8.468, 10.691, 22.391], [10.231, 3.071, 15.747], [5.745, 3.693, 22.571], [3.255, 1.944, 24.35], [8.473, 7.202, 22.382], [4.422, 2.035, 20.714], [0.5, 7.196, 22.582], [3.011, 3.585, 20.298], [1.938, 10.101, 18.367], [9.709, 5.488, 20.647], [3.256, 8.935, 24.338], [7.214, 7.193, 23.964], [1.872, 1.959, 19.911], [9.88, 5.448, 22.869], [7.069, 6.935, 18.541], [9.656, 7.249, 18.718], [7.209, 3.697, 23.964], [3.221, 7.173, 22.39], [8.249, 7.174, 20.266], [3.008, 10.66, 20.192], [9.88, 8.943, 22.881], [3.215, 10.696, 22.393], [3.216, 3.684, 22.384], [3.254, 5.431, 24.344], [9.881, 1.945, 22.876], [0.814, 1.946, 24.406], [0.811, 5.446, 24.402], [7.212, 10.695, 23.972], [2.394, 8.493, 16.939], [9.706, 8.91, 20.783], [0.493, 3.695, 22.585], [1.965, 10.691, 23.981], [6.065, 8.941, 24.395], [0.494, 10.693, 22.598], [8.43, 3.819, 20.269], [3.524, 4.899, 16.592], [6.06, 5.444, 24.393], [1.86, 5.277, 20.06], [8.501, 5.452, 24.334], [0.31, 5.512, 18.731], [5.739, 5.468, 19.094], [4.257, 0.48, 18.677], [6.898, 0.817, 19.285], [1.964, 7.187, 23.974], [0.394, 8.88, 19.109], [1.728, 7.302, 18.545], [4.624, 1.945, 22.874], [1.822, 8.907, 20.571], [6.062, 1.95, 24.397], [9.274, 1.962, 20.716], [7.252, 8.902, 20.418], [4.632, 8.939, 22.871], [5.475, 2.059, 18.64], [5.74, 10.694, 22.587], [4.019, 3.674, 18.531], [1.964, 3.691, 23.972], [5.746, 7.19, 22.573], [4.366, 5.378, 20.732], [7.138, 6.746, 14.93], [6.777, 4.444, 15.198], [9.898, 6.991, 11.365], [1.874, 4.639, 15.023], [5.48, 5.09, 17.106], [0.419, 4.495, 11.243], [7.156, 2.072, 14.373], [4.368, 9.116, 16.536], [2.984, 6.755, 16.096], [0.406, 1.758, 17.837], [8.853, 7.877, 16.164], [6.98, 7.462, 12.742], [5.231, 0.235, 14.648], [5.757, 9.054, 18.561], [0.501, 8.786, 16.699], [8.322, 8.578, 10.396], [9.579, 10.399, 18.655], [2.663, 9.594, 14.91], [3.227, 6.332, 13.918], [9.131, 1.28, 13.848]]}, "run_times": ["melt and quench of 2 cells with the learned potential PET-MAD, 64 runs (164 atoms): 3,224 to 7,169 s each on 4 vCPUs (AMD EPYC, Intel Xeon).", "r²SCAN relaxation, 128 runs (164 atoms): 343 to 2,541 s each on 16 vCPUs (AMD EPYC, Intel Xeon).", "HSE06 single point, 4 runs (164 atoms): 760 to 2,092 s each on 16 vCPUs (AMD EPYC, Intel Xeon)."]}